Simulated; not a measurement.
{"step": "CCNH2* → CNH2* + C*", "face": "Co(0001)", "about": "Part of a network of reactions for the thermal atomic layer deposition of Co on itself. The slab was cut from the crystal at rev-vdW-DF2's lattice (a = 2.478, c = 4.003 Å), and is 6.0 Å thick, with its lowest 50% of atoms held. It's a magnet in rev-vdW-DF2, with up to 1.7 μB on an atom, and the learned potentials that proposed its structures take no spin. In rev-vdW-DF2's tests of this slab with Cl, CO and an adatom, a finer k-mesh than the energies' moved an energy of adsorption by up to 0.02 eV (1.2%), a wider cell (where the site was the same) by 0.01 eV (0.7%), and more held layers by 0.02 eV (0.9%), where the percentages are of those energies' mean size. r²SCAN+rVV10 makes the clean slab a stronger magnet than rev-vdW-DF2 does (1.80 μB an atom against 1.67), and can stand apart on it: counted from CH₄ and H₂, it puts a C atom 0.67 eV higher, against at most 0.13 on the pure metals without spin.", "method": "Plane-wave PAW DFT in our DFT code. rev-vdW-DF2 made the structures and vibrations, from starts that learned potentials proposed, and r²SCAN+rVV10, optB88-vdW and RPBE are single points on those structures. optB88-vdW is close kin to rev-vdW-DF2, so their agreement shows little, and RPBE has no dispersion, so it binds large fragments too weakly. A star marks what is adsorbed. Each fragment is alone in its cell on a clean face, where a film that grows is crowded and rough. Energies are electronic, with no zero-point energy unless they say so. The slab is Co64, with its lowest 32 atoms held, in a cell of 0.85 nm² by 22.5 Å, with a dipole correction. Its k-mesh is 2×2 shifted for structures and 3×3 shifted for energies, which are extrapolated from a Gaussian smearing of 0.2 eV. Each energy had a search for lower electronic states. rev-vdW-DF2's also tested for a magnet, and the other methods have spin only where it found one. Wavenumbers are with the slab held still, so by the reduced mass the stretch of a bond to one of its atoms is too low, by up to about half where that atom is much the lighter. Reactants and products are each at their lowest found, and apart, from runs that aren't among those timed here. Atoms count as bonded within 1.22 times the sum of their covalent radii plus 0.1 Å, and hollows of different stacking aren't told apart.", "search": "The learned potential PET-MAD began 18 scans and 40 guesses with the bonds half made, and refined the lowest, which it also tried at 24 other places. Another learned potential climbed from 32 copies of the lowest tops. DFT tried 3 of the lowest paths, and a lower one may exist. Moves between sites and conformers are taken to be faster than the step. One calculator jumped between all these structures, which is the likely cause of any warning on its trajectory's energy.", "known_errors": ["Against 15 barriers of small molecules on Ru, Rh, Ir and NiAl, derived from measurements (three are those of functionals that match molecular beams, one of them RPBE), the mean absolute error was 0.41 eV (46% of the mean size) in rev-vdW-DF2, 0.50 (55%) in r²SCAN+rVV10, 0.35 (39%) in optB88-vdW and 0.16 (18%) in RPBE. On average rev-vdW-DF2 put the 7 from the gas 0.56 eV (77%) too low, the 5 splittings on the surface 0.29 eV (31%) too low and the 3 recombinations 0.28 eV (22%) too high. In rev-vdW-DF2, 29 differences between them of over 0.2 eV (0.87 on average) were 58% off, and 86% had the right sign. So rev-vdW-DF2 missed our pass mark (0.2 eV and 25%, with differences under 50% off and 85% right in sign). RPBE met it. Trends between faces are barely tested. No measured case had a halogen, a precursor or a large ligand, or was on Mo or a silicide.", "A random 162 steps were searched again on PET-MAD alone, about three times as hard and from another seed. In rev-vdW-DF2 its top was over 0.1 eV lower (about 14% of a typical barrier) in 24, and that much higher in 11. Only 10 of the lower ones were converged saddles that lead to the products, and those were at most 0.5 eV lower.", "As a test of the program alone, VASP made r²SCAN+rVV10 single points on the same structures for 1099 steps of smaller fragments without spin. Its barriers differed from our DFT code's by a mean 0.004 eV (0.6% of their mean size), and by at most 0.03."], "outcome": "The top is a saddle that was converged on DFT's forces, with a negative curvature along its mode. DFT relaxations from its two sides gave the structures before and after it. Those could stop at 0.05 eV/Å, so either may be a shelf and no true minimum.", "top_above_the_reactants_eV": {"rev-vdW-DF2": 0.93, "r²SCAN+rVV10": 1.37, "optB88-vdW": 0.95, "RPBE": 1.06, "range": "0.44 eV, 41% of their mean size (0.44 eV without RPBE)"}, "reaction_energy_eV": {"rev-vdW-DF2": 0.13, "r²SCAN+rVV10": 0.7, "optB88-vdW": 0.13, "RPBE": 0.3, "range": "0.57 eV, 181% of their mean size (0.57 eV without RPBE)", "signs": "agree"}, "rates": {"about": "By transition-state theory, at kT/h over the highest in free energy of the top and the two sides, with no tunnelling, diffusion or count of equivalent paths. Where two fragments meet, a constant is per site, and is to be multiplied by both coverages. The adsorbate's atoms vibrate harmonically on a rigid slab, with imaginary modes and those under 50 cm⁻¹ raised to that, which understates the entropy of what is loosely bound.", "°C": [200, 300, 400], "forward": {"rev-vdW-DF2_zero_point_change_to_the_top_eV": -0.04, "rev-vdW-DF2_prefactor_over_the_top_at_300_°C_per_s": "2.3e+12", "log10_rate_constant_per_s": {"rev-vdW-DF2": [2.9, 4.6, 5.7], "r²SCAN+rVV10": [-1.8, 0.7, 2.5], "optB88-vdW": [2.7, 4.4, 5.6], "RPBE": [1.5, 3.5, 4.8], "range": [4.7, 3.9, 3.2], "range_without_RPBE": [4.7, 3.9, 3.2]}}, "backward": {"rev-vdW-DF2_zero_point_change_to_the_top_eV": 0.01, "rev-vdW-DF2_prefactor_over_the_top_at_300_°C_per_s": "2.4e+12", "log10_rate_constant_per_s": {"rev-vdW-DF2": [3.8, 5.3, 6.3], "r²SCAN+rVV10": [5.2, 6.5, 7.4], "optB88-vdW": [3.6, 5.1, 6.2], "RPBE": [4.3, 5.7, 6.7], "range": [1.6, 1.4, 1.2], "range_without_RPBE": [1.6, 1.4, 1.2]}}}, "in_rev-vdW-DF2": {"apart": {"CCNH2*": "C to 3 Co (×2)", "C*": "C to 3 Co", "CNH2*": "C to 3 Co"}, "along_the_path": {"before": {"eV_against_the_top_on_the_structures_mesh": -0.95, "parting_C1–C2_Å": 1.4, "bonded": "C to 3 Co (×2)"}, "top": {"eV_against_the_top_on_the_structures_mesh": 0.0, "parting_C1–C2_Å": 1.91, "bonded": "C to 3 Co; C to 2 Co"}, "after": {"eV_against_the_top_on_the_structures_mesh": -0.73, "parting_C1–C2_Å": 2.77, "bonded": "C to 3 Co (×2)"}}, "at_the_top": {"bonds_to_the_slab_Å": {"C1–Co(s)": [1.79, 1.79, 1.83], "C2–Co(s)": [1.85, 1.88]}, "own_bonds_Å": {"C1–C2": 1.91, "C2–N3": 1.34, "N3–H4": 1.02, "N3–H5": 1.02}, "bader_charge_e": -0.71, "bader_charges_e": {"C1": -0.61, "C2": 0.21, "N3": -1.13, "H4": 0.41, "H5": 0.41}, "work_function_eV": {"clean": 5.21, "with_it": 4.21}, "d_band_centre_of_the_bonded_atoms_when_clean_eV": -1.39, "moment_of_the_cell_μB": {"clean": 106.89, "with_it": 103.26}, "largest_move_of_a_slab_atom_Å": 0.11, "wavenumbers_cm-1": "381i 141 189 330 345 384 432 466 499 583 1082 1343 1561 3412 3532", "structure_Å": "C1 0.00 0.00 1.05; C2 0.62 -1.77 1.42; N3 0.76 -1.93 2.74; H4 1.08 -1.16 3.33; H5 0.42 -2.77 3.19; Co(s) -1.28 -0.76 0.05; Co(s) 0.06 1.49 0.06; Co(s) 1.37 -0.71 0.06; Co(s) 0.04 -2.88 0.06"}}, "run_times": ["a search for a fragment's poses with the learned potential PET-MAD (69 atoms): 410 s on 16 vCPUs (Intel Xeon).", "a search for a step's saddles with the learned potential PET-MAD (69 atoms): 367 s on 16 vCPUs (Intel Xeon).", "rev-vdW-DF2 search for a saddle and its ends in our DFT code, with the learned potential PET-MAD choosing the steps (69 atoms): 1,478 s on 16 vCPUs (Intel Xeon).", "rev-vdW-DF2 relaxation of a slab in our DFT code (64 atoms): 82 s on 16 vCPUs (Intel Xeon).", "rev-vdW-DF2 single point on a slab in our DFT code, with a search for lower electronic states, 3 runs (64 to 69 atoms): 138 to 294 s each on 16 vCPUs (AMD EPYC, Intel Xeon).", "r²SCAN+rVV10 single point on a slab in our DFT code, with a search for lower electronic states, 2 runs (64 to 69 atoms): 239 to 241 s each on 16 vCPUs (AMD EPYC).", "optB88-vdW single point on a slab in our DFT code, with a search for lower electronic states, 2 runs (64 to 69 atoms): 228 to 277 s each on 16 vCPUs (Intel Xeon).", "RPBE single point on a slab in our DFT code, with a search for lower electronic states, 2 runs (64 to 69 atoms): 124 to 207 s each on 16 vCPUs (AMD EPYC).", "searches for saddles and their ends with a learned potential, and not DFT (69 atoms): 17 s on one shared H100.", "rev-vdW-DF2 force constants of an adsorbate by finite differences in our DFT code (69 atoms): 1,059 s on 16 vCPUs (AMD EPYC)."]}